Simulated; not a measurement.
{"step": "MoF6* + H* → MoF5* + HF*", "face": "tetragonal MoSi₂(110)", "about": "Part of a network of reactions for the thermal atomic layer deposition of MoSi2 on itself. The slab was cut from the crystal at rev-vdW-DF2's lattice (a = 3.215, c = 7.867 Å), and is 6.8 Å thick, with its lowest 50% of atoms held and Mo and Si outermost. In rev-vdW-DF2 its surface energy is 8% above that of the lowest face that was tried, (112), at chemical potentials midway between those of the film's equilibria with its two neighbouring solids. In rev-vdW-DF2's tests of this slab with Cl, CO and an adatom, a finer k-mesh than the energies' moved an energy of adsorption by up to 0.005 eV (0.2%), a wider cell (where the site was the same) by 0.007 eV (0.3%), and more held layers by 0.04 eV (2.1%), where the percentages are of those energies' mean size. The film is taken to be this form of the crystal, though it may grow in another, or be amorphous.", "method": "Plane-wave PAW DFT in our DFT code. rev-vdW-DF2 made the structures and vibrations, from starts that learned potentials proposed, and r²SCAN+rVV10, optB88-vdW and RPBE are single points on those structures. optB88-vdW is close kin to rev-vdW-DF2, so their agreement shows little, and RPBE has no dispersion, so it binds large fragments too weakly. A star marks what is adsorbed. Each fragment is alone in its cell on a clean face, where a film that grows is crowded and rough. Energies are electronic, with no zero-point energy unless they say so. The slab is Mo28Si56, with its lowest 42 atoms held, in a cell of 1.25 nm² by 25 Å, with a dipole correction. Its k-mesh is 2×2 shifted for structures and 3×3 for energies, which are extrapolated from a Gaussian smearing of 0.2 eV. Each energy had a search for lower electronic states. rev-vdW-DF2's also tested for a magnet, and the other methods have spin only where it found one. Wavenumbers are with the slab held still, so by the reduced mass the stretch of a bond to one of its atoms is too low, by up to about half where that atom is much the lighter. Reactants and products are each at their lowest found, and apart, from runs that aren't among those timed here. For a metal complex that any cycle doses, a whole silane, H2, O2, O3 and N2O, that is only among the forms in which it lands from the gas. Atoms count as bonded within 1.22 times the sum of their covalent radii plus 0.1 Å, and hollows of different stacking aren't told apart.", "search": "The learned potential PET-MAD began 18 scans and 40 guesses with the bonds half made, and refined the lowest, which it also tried at 24 other places. Another learned potential climbed from 32 copies of the lowest tops. DFT tried 2 of the lowest paths, and a lower one may exist. Moves between sites and conformers are taken to be faster than the step. One calculator jumped between all these structures, which is the likely cause of any warning on its trajectory's energy.", "known_errors": ["Against 15 barriers of small molecules on Ru, Rh, Ir and NiAl, derived from measurements (three are those of functionals that match molecular beams, one of them RPBE), the mean absolute error was 0.41 eV (46% of the mean size) in rev-vdW-DF2, 0.50 (55%) in r²SCAN+rVV10, 0.35 (39%) in optB88-vdW and 0.16 (18%) in RPBE. On average rev-vdW-DF2 put the 7 from the gas 0.56 eV (77%) too low, the 5 splittings on the surface 0.29 eV (31%) too low and the 3 recombinations 0.28 eV (22%) too high. In rev-vdW-DF2, 29 differences between them of over 0.2 eV (0.87 on average) were 58% off, and 86% had the right sign. So rev-vdW-DF2 missed our pass mark (0.2 eV and 25%, with differences under 50% off and 85% right in sign). RPBE met it. Trends between faces are barely tested. No measured case had a halogen, a precursor or a large ligand, or was on Mo or a silicide.", "In all 26 whole reactions that were checked against tabulated enthalpies (of metal halides, carbonyls and RuO₄), all four methods put the way from the gaseous precursor to the film too far uphill, by a mean 1.6 to 1.9 eV a molecule (47% to 57% of the mean size). Their spread doesn't show this error, and how it's shared among the steps is unknown.", "A random 162 steps were searched again on PET-MAD alone, about three times as hard and from another seed. In rev-vdW-DF2 its top was over 0.1 eV lower (about 14% of a typical barrier) in 24, and that much higher in 11. Only 10 of the lower ones were converged saddles that lead to the products, and those were at most 0.5 eV lower.", "As a test of the program alone, VASP made r²SCAN+rVV10 single points on the same structures for 1099 steps of smaller fragments without spin. Its barriers differed from our DFT code's by a mean 0.004 eV (0.6% of their mean size), and by at most 0.03."], "outcome": "The top is a saddle that was converged on DFT's forces, with a negative curvature along its mode. DFT relaxations from its two sides gave the structures before and after it. Those could stop at 0.05 eV/Å, so either may be a shelf and no true minimum. It's the highest point of a path of several stages, not all of which DFT followed. The saddle's mode hardly changes the reacting Mo–F or F–H distance, so it's mainly another motion, such as a turn, a slide or an approach to the slab.", "top_above_the_reactants_eV": {"rev-vdW-DF2": 1.34, "r²SCAN+rVV10": 1.4, "optB88-vdW": 1.43, "RPBE": 0.95, "range": "0.48 eV, 38% of their mean size (0.09 eV without RPBE)"}, "reaction_energy_eV": {"rev-vdW-DF2": -0.88, "r²SCAN+rVV10": -0.66, "optB88-vdW": -0.67, "RPBE": -0.52, "range": "0.36 eV, 53% of their mean size (0.22 eV without RPBE)", "signs": "agree"}, "rates": {"about": "By transition-state theory, at kT/h over the highest in free energy of the top and the two sides, with no tunnelling, diffusion or count of equivalent paths. Where two fragments meet, a constant is per site, and is to be multiplied by both coverages. The adsorbate's atoms vibrate harmonically on a rigid slab, with imaginary modes and those under 50 cm⁻¹ raised to that, which understates the entropy of what is loosely bound.", "°C": [200, 300, 400], "forward": {"rev-vdW-DF2_zero_point_change_to_the_top_eV": 0.09, "rev-vdW-DF2_prefactor_over_the_top_at_300_°C_per_s": "7.7e+13", "log10_rate_constant_per_s": {"rev-vdW-DF2": [-1.5, 1.3, 3.2], "r²SCAN+rVV10": [-2.1, 0.7, 2.7], "optB88-vdW": [-2.4, 0.5, 2.5], "RPBE": [2.7, 4.7, 6.1], "range": [5.1, 4.2, 3.6], "range_without_RPBE": [0.9, 0.8, 0.7]}}, "backward": {"rev-vdW-DF2_zero_point_change_to_the_top_eV": -0.01, "rev-vdW-DF2_prefactor_over_the_top_at_300_°C_per_s": "1.8e+14", "log10_rate_constant_per_s": {"rev-vdW-DF2": [-9.3, -5.2, -2.2], "r²SCAN+rVV10": [-7.7, -3.8, -1.1], "optB88-vdW": [-8.0, -4.1, -1.3], "RPBE": [-1.3, 1.4, 3.4], "range": [8.0, 6.6, 5.6], "range_without_RPBE": [1.6, 1.4, 1.1]}}}, "in_rev-vdW-DF2": {"apart": {"MoF6*": "F to 1 Mo; F to 1 Si (×2)", "H*": "H to 1 Mo", "MoF5*": "Mo to 2 Mo and 2 Si; F to 1 Mo (×2)", "HF*": "F to 1 Mo"}, "along_the_path": {"before": {"eV_against_the_top_on_the_structures_mesh": -0.17, "parting_Mo1–F2_Å": 2.27, "forming_F2–H8_Å": 1.0, "bonded": "F to 1 Mo"}, "top": {"eV_against_the_top_on_the_structures_mesh": 0.0, "parting_Mo1–F2_Å": 2.46, "forming_F2–H8_Å": 0.95, "bonded": "F to 1 Mo"}, "after": {"eV_against_the_top_on_the_structures_mesh": -0.45, "parting_Mo1–F2_Å": 4.0, "forming_F2–H8_Å": 0.98, "bonded": "F to 1 Mo (×2)"}}, "at_the_top": {"bonds_to_the_slab_Å": {"F5–Mo(s)": [2.12]}, "own_bonds_Å": {"Mo1–F2": 2.46, "Mo1–F3": 1.85, "Mo1–F4": 1.88, "Mo1–F5": 2.07, "Mo1–F6": 1.89, "Mo1–F7": 1.86, "F2–H8": 0.95}, "bader_charge_e": -0.59, "bader_charges_e": {"Mo1": 2.52, "F2": -0.72, "F3": -0.56, "F4": -0.59, "F5": -0.72, "F6": -0.63, "F7": -0.59, "H8": 0.7}, "work_function_eV": {"clean": 4.45, "with_it": 5.47}, "d_band_centre_of_the_bonded_atoms_when_clean_eV": -0.11, "moment_of_the_cell_μB": 1.58, "largest_move_of_a_slab_atom_Å": 0.09, "wavenumbers_cm-1": "228i 8 13 25 57 60 89 112 129 133 166 172 182 211 221 239 252 433 474 590 636 654 682 3625", "structure_Å": "Mo1 0.00 0.00 3.85; F2 0.44 2.29 3.07; F3 -0.22 -1.64 4.67; F4 0.30 0.87 5.49; F5 -0.29 -1.07 2.10; F6 1.78 0.11 3.24; F7 -1.67 0.71 3.47; H8 1.31 2.23 2.70; Mo(s) -0.28 -1.12 -0.02"}}, "notes": ["MoF6* is taken as it lands from the gas, with no full bond from its Mo to the slab. A form with one may be much lower, and may be the one in which it lands on another face."], "run_times": ["a search for a fragment's poses with the learned potential PET-MAD (91 atoms): 548 s on 16 vCPUs (AMD EPYC).", "a search for a step's saddles with the learned potential PET-MAD (92 atoms): 2,657 s on 16 vCPUs (AMD EPYC).", "rev-vdW-DF2 search for a saddle and its ends in our DFT code, with the learned potential PET-MAD choosing the steps, 2 runs (92 atoms): 1,216 to 2,523 s each on 16 vCPUs (AMD EPYC).", "rev-vdW-DF2 relaxation of a slab in our DFT code (84 atoms): 23 s on 16 vCPUs (AMD EPYC).", "rev-vdW-DF2 single point on a slab in our DFT code, with a search for lower electronic states, 3 runs (84 to 92 atoms): 23 to 405 s each on 16 vCPUs (AMD EPYC).", "r²SCAN+rVV10 single point on a slab in our DFT code, with a search for lower electronic states, 2 runs (84 to 92 atoms): 89 to 1,589 s each on 16 vCPUs (AMD EPYC, Intel Xeon).", "optB88-vdW single point on a slab in our DFT code, with a search for lower electronic states, 2 runs (84 to 92 atoms): 34 to 375 s each on 16 vCPUs (AMD EPYC).", "RPBE single point on a slab in our DFT code, with a search for lower electronic states, 2 runs (84 to 92 atoms): 37 to 354 s each on 16 vCPUs (AMD EPYC, Intel Xeon).", "searches for saddles and their ends with a learned potential, and not DFT (92 atoms): 34 s on one shared H100.", "rev-vdW-DF2 force constants of an adsorbate by finite differences in our DFT code, 2 runs (92 atoms): 523 to 1,223 s each on 16 vCPUs (AMD EPYC, Intel Xeon)."]}